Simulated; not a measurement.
{"formula": "RhICl2", "space_group": "C2/m", "property": "Bader charges", "method": {"name": "r²SCAN+rVV10, with Bader's analysis of the density", "program": "our DFT code", "known_error": "In our tests on over 100 crystals, our DFT code's and VASP's mean charges of an element differed by 0.01 e in the median, and by about 0.3 e at most, in perchlorates, where our DFT code's match a calculation with all the electrons."}, "notes": ["A Bader charge is not an oxidation state: in a salt it's usually smaller, and in an alloy it also counts how the atoms share the space.", "Our own script averages the atoms' charges, and gives any maximum of the density on a bond between two like atoms of a non-metal or metalloid to those atoms.", "The values leave out spin–orbit coupling.", "The remaining notes are on the crystal's structure and ground state.", "In our tests on compounds of Rh, Ir, Pd, Pt or Au with oxygen or a halogen, the gap in r²SCAN+rVV10 was typically 30 to 50% narrower than HSE06's, which may itself be too wide."], "structure": {"cell": {"a": 6.068, "b": 11.241, "c": 6.125, "beta": 103.82}, "sites": [["Rh", "4g", 0, 0.1715, 0], ["I", "4i", 0.2225, 0, 0.2477], ["Cl", "8j", 0.2355, 0.3194, 0.2241]], "relaxed_in": "r²SCAN+rVV10", "starting_structure": "a calculated one from the Open Quantum Materials Database"}, "values": {"mean_charges_e": {"Rh": 0.75, "I": 0.05, "Cl": -0.4}, "mean_basin_volumes_Å3": {"Rh": 14.2, "I": 36.1, "Cl": 25.5}}, "ground_state": {"method": "r²SCAN+rVV10", "program": "our DFT code", "energy_above_hull_meV_per_atom": 3, "magnetic_order": "none"}, "run_times": {"this_property": ["Our DFT code, r²SCAN+rVV10 single point with Bader charges (8 atoms, 192 k-points): 37 s on 4 vCPUs (Intel Xeon)."]}}